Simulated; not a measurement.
{"series": "Reduction of M(IV) with 6 × ammonia, at a net charge of +4, to M(III), with no proton", "what_changes": "the element M", "about": "These values are gathered from the members' own records, and the series may have further members that aren't given here. A pair of members is compared in the methods that have both. The methods disagree on it if two put it in opposite orders, each by more than any stated margin, and it's otherwise too close to tell if one is within that margin. Signs are counted likewise. A percentage is null where the mean size is within the margin. Agreement between methods doesn't show that they're right.", "quantities": [{"quantity": "standard potential against the hydrogen electrode, in V, with 12 outer waters", "methods_and_checks": ["Single points in def2-TZVPD and SMD water, with any CCSD(T) in a local approximation (DLPNO) and near its basis limit, on B3LYP-D4's structures and vibrations of the lowest forms that a learned potential proposed, at 25 °C. Any CCSD(T) has ωB97M-V's outer waters. All methods share their arrangements, which scatter by about 6 kJ/mol a solute, so small differences between members may be chance. Against 76 potentials that were measured, or follow from measured constants, ωB97M-V's values with 12 outer waters were 0.20 V off on average (34% of their mean size), with a mean error of +0.12. The other methods' average misses were: PBE0-D3(BJ) 0.19, r²SCAN-D4 0.31, CCSD(T) 0.08 (on 12). Between like-charged cases that differ only in the ion or the ligand, the 104 changes were off by 35% of their measured mean size, and 96% of the 83 of 0.2 V or more had the right sign. Within one oxidation state, the 46 changes were off by 14% of their measured mean size, and 100% of the 35 of 0.2 V or more had the right sign. The check of ωB97M-V, whose marks were 0.3 V, 50% and 85%, was passed."], "members": [{"member": "Ru", "note": "[Ru(NH₃)₆(H₂O)]⁴⁺ + e⁻ ⇌ [Ru(NH₃)₆]³⁺ + H₂O.", "ωB97M-V": 1.92, "PBE0-D3(BJ)": 1.95, "r²SCAN-D4": 1.55}, {"member": "Ir", "note": "[Ir(NH₃)₆]⁴⁺ + e⁻ ⇌ [Ir(NH₃)₆]³⁺.", "ωB97M-V": 2.61, "PBE0-D3(BJ)": 2.47, "r²SCAN-D4": 2.26}], "agreement": {"margin": 0.05, "all methods": {"on_each_member's_sign": {"agree": 2, "disagree": 0}, "on_each_pair's_order": {"agree": 1, "disagree": 0}}, "PBE0-D3(BJ) against ωB97M-V": {"on_each_member's_sign": {"agree": 2, "disagree": 0}, "on_each_pair's_order": {"agree": 1, "disagree": 0}, "mean_difference": -0.055, "mean_absolute_difference_as_percent_of_the_mean_size": 3.8, "mean_absolute_difference_in_changes_between_members_as_percent_of_their_mean_size": 24.6}, "r²SCAN-D4 against ωB97M-V": {"on_each_member's_sign": {"agree": 2, "disagree": 0}, "on_each_pair's_order": {"agree": 1, "disagree": 0}, "mean_difference": -0.36, "mean_absolute_difference_as_percent_of_the_mean_size": 15.9, "mean_absolute_difference_in_changes_between_members_as_percent_of_their_mean_size": 2.9}}}, {"quantity": "standard potential against the hydrogen electrode, in V, with no outer waters", "methods_and_checks": ["Single points in def2-TZVPD and SMD water, with any CCSD(T) in a local approximation (DLPNO) and near its basis limit, on B3LYP-D4's structures and vibrations of the lowest forms that a learned potential proposed, at 25 °C. Each species' form was chosen by ωB97M-V, allowing for outer waters, and so needn't be its lowest without them, or in another method. Against 76 potentials that were measured, or follow from measured constants, ωB97M-V's values with no outer waters were 0.47 V off on average (83% of their mean size), with a mean error of +0.43. The other methods' average misses were: PBE0-D3(BJ) 0.36, r²SCAN-D4 0.27, LC-ωPBE-D3(BJ) 0.44, CCSD(T) 0.29 (on 12). Between like-charged cases that differ only in the ion or the ligand, the 104 changes were off by 29% of their measured mean size, and 99% of the 83 of 0.2 V or more had the right sign. Within one oxidation state, the 46 changes were off by 18% of their measured mean size, and 100% of the 35 of 0.2 V or more had the right sign. The check of ωB97M-V, whose marks were 0.3 V, 50% and 85%, was missed."], "members": [{"member": "Ru", "note": "[Ru(NH₃)₆(H₂O)]⁴⁺ + e⁻ ⇌ [Ru(NH₃)₆]³⁺ + H₂O.", "ωB97M-V": 2.77, "PBE0-D3(BJ)": 2.6, "r²SCAN-D4": 2.24, "LC-ωPBE-D3(BJ)": 2.77}, {"member": "Ir", "note": "[Ir(NH₃)₆]⁴⁺ + e⁻ ⇌ [Ir(NH₃)₆]³⁺.", "ωB97M-V": 3.15, "PBE0-D3(BJ)": 2.86, "r²SCAN-D4": 2.66, "LC-ωPBE-D3(BJ)": 2.86}], "agreement": {"margin": 0.05, "all methods": {"on_each_member's_sign": {"agree": 2, "disagree": 0}, "on_each_pair's_order": {"agree": 1, "disagree": 0}}, "PBE0-D3(BJ) against ωB97M-V": {"on_each_member's_sign": {"agree": 2, "disagree": 0}, "on_each_pair's_order": {"agree": 1, "disagree": 0}, "mean_difference": -0.23, "mean_absolute_difference_as_percent_of_the_mean_size": 7.8, "mean_absolute_difference_in_changes_between_members_as_percent_of_their_mean_size": 31.6}, "r²SCAN-D4 against ωB97M-V": {"on_each_member's_sign": {"agree": 2, "disagree": 0}, "on_each_pair's_order": {"agree": 1, "disagree": 0}, "mean_difference": -0.51, "mean_absolute_difference_as_percent_of_the_mean_size": 17.2, "mean_absolute_difference_in_changes_between_members_as_percent_of_their_mean_size": 10.5}, "LC-ωPBE-D3(BJ) against ωB97M-V": {"on_each_member's_sign": {"agree": 2, "disagree": 0}, "on_each_pair's_order": {"agree": 1, "disagree": 0}, "mean_difference": -0.145, "mean_absolute_difference_as_percent_of_the_mean_size": 4.9, "mean_absolute_difference_in_changes_between_members_as_percent_of_their_mean_size": 76.3}}}]}